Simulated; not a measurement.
{"formula": "C4H8CuO6", "space_group": "P-1", "property": "magnetic ground state among collinear orders", "method": {"name": "r²SCAN+rVV10", "program": "dft", "known_error": "On insulators without a U in our tests, it told rightly whether a magnet has a net moment or is an antiferromagnet in 124 of 135, missed measured ordered moments by 0.4 μB on average, and gave an order to 9 of 22 that really have none. Its competing phases and elements may have used one too. Put on one zero, their energies agreed within 0.13 meV per atom in nine of ten, but about one magnetic run in fifty ended in another state."}, "notes": ["The moments are spins alone, and a site's is that within a sphere whose radius is about 0.4 of its atom's shortest bond.", "A label such as O1 counts that element's sites, in the structure's order.", "r²SCAN binds monovalent Cu in oxides too weakly against divalent Cu and the metal, by about 0.1 eV for each Cu atom in our test against measurement. So it makes Cu₂O unstable against CuO and Cu, though the real one is stable.", "Without a U, the gap in r²SCAN+rVV10 of a compound with moments on an open d shell can be several times too narrow."], "caution": "Some of these results are doubtful; see the notes after them.", "structure": {"cell": {"a": 6.358, "b": 7.565, "c": 7.882, "alpha": 75.02, "beta": 74.31, "gamma": 82.56}, "sites": [["Cu", "2i", 0.0752, 0.3515, 0.4565], ["H", "2i", 0.1704, 0.2919, 1.0246], ["H", "2i", 0.2472, 0.7747, 0.7324], ["H", "2i", 0.2162, -0.0068, 0.3637], ["H", "2i", 0.2686, 0.9803, 0.6402], ["H", "2i", 0.3268, 0.4834, 0.9541], ["H", "2i", 0.4085, 0.1177, 0.3409], ["H", "2i", 0.4355, 0.807, -0.0017], ["H", "2i", 0.4672, 0.1149, 0.8461], ["C", "2i", 0.2013, 0.4241, 0.7506], ["C", "2i", 0.2972, 0.3638, 0.9134], ["C", "2i", 0.3156, 0.6689, 0.2687], ["C", "2i", 0.498, 0.7629, 0.1204], ["O", "2i", 0.0975, 0.5804, 0.727], ["O", "2i", 0.176, 0.7665, 0.3605], ["O", "2i", 0.2252, 0.3134, 0.6512], ["O", "2i", 0.2495, 0.1033, 0.3923], ["O", "2i", 0.3137, 0.8831, 0.7341], ["O", "2i", 0.3099, 0.4988, 0.289]], "relaxed_in": "r²SCAN+rVV10", "starting_structure": "a measured one from the Crystallography Open Database"}, "values": {"magnetic_order": "antiferromagnetic", "kind_of_order_is_decided_in_this_method": true, "net_moment_μB_per_formula_unit": 0.0, "site_moments_μB": {"Cu": [0.67, -0.67], "O1": [0.05, -0.05], "O2": [0.05, -0.05], "O3": [0.05, -0.05], "O6": [0.05, -0.05]}, "list_of_orders": [{"order": "the ground state's order (spins opposed in all of the Cu–Cu pairs at 2.51 Å, none at 5.36 Å, 2/3 at 6.36 Å and half at 7.26 Å)", "energy_meV_per_magnetic_atom": -25}, {"order": "spins opposed in all of the Cu–Cu pairs at 2.51 Å, none at 5.36 Å, 2/3 at 6.36 Å and none at 7.26 Å", "energy_meV_per_magnetic_atom": -25}, {"order": "spins opposed in all of the Cu–Cu pairs at 2.51 Å, all at 5.36 Å, 2/3 at 6.36 Å and half at 7.26 Å", "energy_meV_per_magnetic_atom": -25}, {"order": "spins opposed in all of the Cu–Cu pairs at 2.51 Å, all at 5.36 Å, 2/3 at 6.36 Å and none at 7.26 Å", "energy_meV_per_magnetic_atom": -25}, {"order": "parallel spins", "energy_meV_per_magnetic_atom": 0}]}, "ground_state": {"method": "r²SCAN+rVV10", "program": "dft", "energy_above_hull_meV_per_atom": 92}, "notes_on_the_results": {"notes": ["By their coarse meshes of k-points, the list's energies can be several meV off.", "Spins are opposed in all of the Cu–Cu pairs at 2.51 Å. The spins form (1 −1 0) layers 2.0 to 2.5 Å apart, two up and two down.", "This is the lowest state found from 17 collinear starts. The list's distances and energies, per Cu, are from rougher runs with fewer k-points, on the structure relaxed from parallel spins. With the two compared states relaxed and with the full k-points, this state lies 25 meV per Cu below parallel spins. The list leaves out further states, from −25 up."]}}